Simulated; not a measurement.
{"material": "V₂AlC on diamond(001)", "family": "contacts to diamond", "design": {"semiconductor": "diamond", "face": "(001)", "contact": "V2AlC", "termination": null}, "name": "V₂AlC on diamond(001)", "semiconductor": "diamond", "semiconductor_face": "(001)", "contact": "V2AlC", "contact_structure": "MAX phase", "contact_space_group": "P6_3/mmc", "spin": "none, so any magnetic order is left out", "terminating_element": null, "segregated_element": null, "method": "Periodic cells of alternating semiconductor and contact, each with two interfaces and its own orientation of the contact, which takes the strain. The learned potential PET-MAD chose each cell's endings and arrangement. Our DFT code then relaxed all but the semiconductor's middle in r²SCAN (PAW, 480 eV). A barrier joins r²SCAN's Fermi level to the bulk's HSE06 band edges through the electrostatic potential in that middle, with spin–orbit coupling in the valence edge. It and the interface energy are means of the cell's two interfaces. The interface energy is against the bulk semiconductor and the strained contact, whose strain energy is the learned potential's, at the chemical potentials given, which are in the middle of any range that is left free, and against the pure element for any added atoms. That with no reservoir has each cell at the potentials that favour it least, of those that the two crystals allow. A relaxation has settled once its forces are under 0.12 eV/Å and the next step promises under 0.03 eV, or once they are under 0.35 eV/Å and two steps have gained under 0.03 eV.", "check_against_measurements": {"summary": "This method failed its comparison with measurements on such contacts. Against published hole barriers of 38 contacts on bare or terminated diamond, it was 0.62 eV off (root mean square), and 0.31 eV too high on average. The difference between two contacts or terminations was 0.66 eV off, which ties with the 0.67 eV of predicting none. Compounds and interface energies are unchecked. That comparison came before terminated faces were made to keep their order, and a rerun of most of those cases was no better. The calculated gap is 5.30 eV, against a measured 5.47 (as quoted by Baumann and Nemanich, Journal of Applied Physics 83, 2072, 1998). So these values are this method's, and aren't known to be a real contact's.", "properties": {}}, "notes": ["every interface is clean and at 0 K; the search lets the outer 3 to 4 Å of each crystal mix, which for a reactive metal can take up most or all of the contact, as that may be only 11 Å thick", "the search is short and can miss the lowest arrangement, and the barriers have no image lowering or band bending", "the k-mesh is shifted to leave out the zone's centre, so states at a band's very edge aren't sampled; a negative barrier means that the Fermi level lies in the band, and its size is rough", "VASP supplied the band edges' small steps from the k-mesh to the true extrema, and the spin–orbit shift"], "electron_barrier_eV": 4.14, "hole_barrier_eV": 1.15, "hse06_band_gap_eV": 5.3, "interface_energy_J_per_m2": 2.68, "interface_energy_with_no_reservoir_J_per_m2": 4.02, "values_are": "means over the cells", "cells_without_a_result": 0, "barrier_standard_error_eV": 0.1, "barrier_standard_error_is": "from the 0.14 eV by which such a contact's cells usually scatter", "chemical_potentials_against_the_elements_eV": {"C": 0.0, "V": -0.62, "Al": -1.24}, "cells": [{"contact_face": "(0001)", "contact_strains_percent": [0.8, -0.2], "area_angstrom2": 50.7, "formula": "C188Al21V56", "electron_barrier_eV": 4.1, "hole_barrier_eV": 1.19, "interface_energy_J_per_m2": 2.68, "k_mesh": [6, 4, 1], "largest_force_eV_per_angstrom": 0.283, "relaxation_settled": true, "thickest_mixed_layer_angstrom": 0.0, "contact_atoms": 105, "contact_atoms_over_3.6_angstrom_from_the_semiconductors": 77, "structure_from_the_learned_potential": {"lattice_angstrom": [[-5.035, 0.0, 0.0], [-2.518, -10.071, 0.0], [1.255, 1.501, 42.119]], "species": ["V", "V", "V", "V", "V", "V", "V", "C", "C", "C", "C", "C", "C", "C", "V", "V", "V", "V", "V", "V", "V", "C", "C", "C", "C", "C", "C", "C", "C", "C", "C", "C", "C", "C", "C", "C", "C", "C", "C", "C", "C", "C", "C", "C", "C", "C", "C", "C", "C", "C", "C", "C", "C", "C", "C", "C", "C", "C", "C", "C", "C", "C", "C", "C", "C", "C", "C", "C", "C", "C", "C", "C", "C", "C", "C", "C", "C", "C", "C", "C", "C", "C", "C", "C", "C", "C", "C", "C", "C", "C", "C", "C", "C", "C", "C", "C", "C", "C", "C", "C", "C", "C", "C", "C", "C", "C", "C", "C", "C", "C", "C", "C", "C", "C", "C", "C", "C", "C", "C", "C", "C", "C", "C", "C", "C", "C", "C", "C", "C", "C", "C", "C", "C", "C", "C", "C", "C", "C", "C", "C", "C", "C", "C", "C", "C", "C", "C", "C", "C", "C", "C", "C", "C", "C", "C", "C", "C", "C", "C", "C", "C", "C", "C", "C", "C", "C", "C", "C", "C", "C", "C", "C", "C", "C", "C", "C", "C", "C", "C", "C", "C", "V", "V", "V", "V", "V", "V", "V", "C", "C", "C", "C", "C", "C", "C", "V", "V", "V", "V", "V", "V", "V", "Al", "Al", "Al", "Al", "Al", "Al", "Al", "V", "V", "V", "V", "V", "V", "V", "C", "C", "C", "C", "C", "C", "C", "V", "V", "V", "V", "V", "V", "V", "Al", "Al", "Al", "Al", "Al", "Al", "Al", "V", "V", "V", "V", "V", "V", "V", "C", "C", "C", "C", "C", "C", "C", "V", "V", "V", "V", "V", "V", "V", "Al", "Al", "Al", "Al", "Al", "Al", "Al"], "cartesian_positions_angstrom": [[-6.622, -9.933, -12.776], [-1.63, -1.303, -12.774], [-4.105, -2.742, -12.768], [-4.143, -8.488, -12.758], [-6.63, -7.05, -12.747], [-1.623, -4.182, -12.748], [-4.121, -5.622, -12.739], [-3.274, -1.3, -11.69], [-5.785, -8.494, -11.665], [-3.315, -9.943, -11.661], [-0.794, -2.723, -11.648], [-3.265, -4.179, -11.648], [-3.283, -7.07, -11.619], [-5.793, -5.605, -11.615], [-4.966, -1.286, -10.595], [-2.446, -8.574, -10.576], [-4.962, -4.084, -10.554], [-2.455, -5.682, -10.472], [-4.98, -7.007, -10.439], [-5.005, -9.929, -10.413], [-2.488, -2.732, -10.402], [-1.163, -1.261, -8.922], [-3.675, -8.789, -8.909], [-1.168, -3.798, -8.902], [-3.746, -6.263, -8.879], [-3.87, -1.246, -8.885], [-6.388, -8.826, -8.881], [-6.323, -6.32, -8.874], [-3.863, -3.756, -8.866], [-3.768, -10.061, -8.053], [-1.258, -2.526, -8.047], [-3.773, -7.536, -8.033], [-6.287, -5.049, -8.034], [-3.787, 0.007, -8.024], [-6.309, -7.566, -8.028], [-3.797, -2.502, -8.028], [-3.787, -5.023, -8.014], [-2.524, -2.526, -7.133], [-5.042, -7.558, -7.119], [-5.03, -10.071, -7.13], [-2.513, -5.035, -7.114], [-2.525, -10.075, -7.096], [-5.047, -5.043, -7.095], [-2.523, -7.56, -7.096], [-5.049, -2.524, -7.098], [-2.516, -1.265, -6.247], [-5.037, -8.814, -6.236], [-2.518, -6.3, -6.224], [-2.515, -3.778, -6.235], [-5.045, -1.266, -6.229], [-5.038, -6.3, -6.225], [-5.038, -3.783, -6.224], [-2.53, -8.818, -6.221], [-3.779, -1.264, -5.342], [-6.299, -8.815, -5.344], [-3.78, -6.299, -5.338], [-1.263, -1.259, -5.337], [-3.786, -8.813, -5.337], [-1.26, -3.777, -5.342], [-6.297, -6.302, -5.332], [-3.777, -3.78, -5.342], [-6.293, -10.073, -4.454], [-3.778, -5.041, -4.452], [-6.295, -7.561, -4.448], [-3.776, -7.555, -4.448], [-3.776, -2.525, -4.453], [-1.26, -2.522, -4.452], [-1.262, 0.002, -4.449], [-6.29, -5.034, -4.452], [-5.036, -10.071, -3.561], [-5.036, -7.553, -3.561], [-5.036, -5.036, -3.561], [-2.518, -10.071, -3.561], [-2.518, -7.553, -3.561], [-2.518, -5.036, -3.561], [-2.518, -2.518, -3.561], [-5.036, -2.518, -3.561], [-5.036, -8.812, -2.67], [-5.036, -6.294, -2.67], [-5.036, -3.777, -2.67], [-2.518, -8.812, -2.67], [-2.518, -6.294, -2.67], [-2.518, -3.777, -2.67], [-2.518, -1.259, -2.67], [-5.036, -1.259, -2.67], [-1.259, -1.259, -1.78], [-3.777, -8.812, -1.78], [-3.777, -6.294, -1.78], [-3.777, -1.259, -1.78], [-6.294, -8.812, -1.78], [-6.294, -6.294, -1.78], [-1.259, -3.777, -1.78], [-3.777, -3.777, -1.78], [-3.777, -10.071, -0.89], [-3.777, -7.553, -0.89], [-3.777, -5.036, -0.89], [-3.777, 0.0, -0.89], [-6.294, -7.553, -0.89], [-6.294, -5.036, -0.89], [-1.259, -2.518, -0.89], [-3.777, -2.518, -0.89], [-5.036, -2.518, 0.0], [-2.518, -10.071, 0.0], [-2.518, -7.553, 0.0], [-2.518, -2.518, 0.0], [-5.036, -10.071, 0.0], [-5.036, -7.553, 0.0], [-5.036, -5.036, 0.0], [-2.518, -5.036, 0.0], [-5.036, -1.259, 0.89], [-2.518, -8.812, 0.89], [-2.518, -6.294, 0.89], [-2.518, -1.259, 0.89], [-5.036, -8.812, 0.89], [-5.036, -6.294, 0.89], [-5.036, -3.777, 0.89], [-2.518, -3.777, 0.89], [-3.777, -3.777, 1.78], [-3.777, -1.259, 1.78], [-6.294, -8.812, 1.78], [-1.259, -3.777, 1.78], [-1.259, -1.259, 1.78], [-3.777, -8.812, 1.78], [-3.777, -6.294, 1.78], [-6.294, -6.294, 1.78], [-3.777, -2.518, 2.67], [-6.294, -10.071, 2.67], [-6.294, -7.553, 2.67], [-1.259, -2.518, 2.67], [-3.777, -10.071, 2.67], [-3.777, -7.553, 2.67], [-3.777, -5.036, 2.67], [-1.259, -5.036, 2.67], [-2.518, -5.036, 3.561], [-2.518, -2.518, 3.561], [-5.036, -10.071, 3.561], [-5.036, -5.036, 3.561], [-5.036, -2.518, 3.561], [-2.518, -10.071, 3.561], [-2.518, -7.553, 3.561], [-5.036, -7.553, 3.561], [-5.035, -6.298, 4.45], [-2.52, -3.777, 4.452], [-2.517, -6.293, 4.451], [-5.036, -8.811, 4.452], [-2.523, -8.818, 4.451], [-5.034, -3.772, 4.451], [-2.519, -1.258, 4.449], [-5.034, -1.257, 4.456], [-1.26, -3.772, 5.336], [-6.296, -6.297, 5.343], [-3.78, -8.814, 5.338], [-3.775, -6.296, 5.341], [-1.268, -1.259, 5.335], [-6.294, -8.82, 5.349], [-3.775, -3.777, 5.35], [-3.77, -1.265, 5.355], [-1.273, -0.005, 6.216], [-1.27, -2.513, 6.212], [-3.775, -7.553, 6.215], [-6.298, -5.038, 6.214], [-6.294, -7.561, 6.229], [-3.774, -5.035, 6.228], [-6.294, -10.076, 6.247], [-3.78, -2.519, 6.245], [-0.016, -0.002, 7.136], [-5.04, -5.024, 7.132], [-5.053, -2.515, 7.141], [-2.521, -7.566, 7.138], [-5.028, -7.538, 7.144], [-2.515, -5.048, 7.144], [-5.034, -10.064, 7.166], [-2.516, -2.518, 7.165], [-2.611, -8.833, 7.981], [-5.128, -3.762, 7.983], [-5.041, -6.267, 7.984], [-2.514, -6.32, 7.986], [-5.132, -1.258, 7.99], [-4.947, -8.789, 8.012], [-2.428, -3.797, 8.013], [-2.431, -1.255, 8.035], [-6.262, -9.869, 9.522], [-3.746, -2.67, 9.52], [-3.721, -5.604, 9.556], [-6.232, -6.925, 9.57], [-3.704, -8.52, 9.669], [-1.186, -4.03, 9.676], [-1.189, -1.243, 9.702], [-4.534, -7.003, 10.722], [-2.023, -5.539, 10.722], [-7.042, -8.428, 10.759], [-4.571, -9.883, 10.76], [-2.055, -2.664, 10.763], [-4.526, -4.114, 10.767], [-4.533, -1.237, 10.798], [-2.858, -6.987, 11.85], [-5.372, -5.556, 11.851], [-5.397, -8.422, 11.86], [-2.88, -4.122, 11.864], [-2.845, -9.866, 11.879], [-5.363, -2.676, 11.88], [-2.885, -1.235, 11.884], [-1.192, -1.236, 14.032], [-6.226, -9.862, 14.03], [-3.713, -8.423, 14.023], [-1.195, -4.121, 14.024], [-3.708, -2.68, 14.031], [-6.23, -6.988, 14.02], [-3.712, -5.556, 14.021], [-2.867, -1.236, 16.198], [-2.868, -9.866, 16.197], [-5.384, -8.427, 16.197], [-2.867, -4.116, 16.197], [-5.386, -2.676, 16.197], [-2.867, -6.991, 16.197], [-5.385, -5.553, 16.197], [-2.027, -2.674, 17.319], [-4.545, -1.235, 17.318], [-4.544, -9.866, 17.319], [-2.026, -5.551, 17.32], [-4.544, -4.113, 17.319], [-7.062, -8.428, 17.32], [-4.544, -6.989, 17.32], [-1.185, -1.234, 18.444], [-6.22, -9.866, 18.444], [-3.702, -8.428, 18.444], [-1.185, -4.112, 18.444], [-3.703, -2.673, 18.444], [-6.22, -6.989, 18.444], [-3.702, -5.551, 18.444], [-2.859, -1.235, 20.611], [-2.859, -9.868, 20.611], [-5.377, -8.429, 20.611], [-2.859, -4.112, 20.611], [-5.377, -2.674, 20.611], [-2.859, -6.99, 20.611], [-5.377, -5.551, 20.611], [-1.187, -1.241, 22.782], [-6.222, -9.873, 22.782], [-3.704, -8.434, 22.782], [-1.186, -4.118, 22.781], [-3.704, -2.679, 22.781], [-6.222, -6.995, 22.781], [-3.704, -5.557, 22.781], [-2.028, -2.679, 23.904], [-4.546, -1.24, 23.904], [-4.546, -9.872, 23.905], [-2.028, -5.555, 23.904], [-4.545, -4.117, 23.904], [-7.064, -8.433, 23.905], [-4.546, -6.994, 23.905], [-2.868, -1.242, 25.028], [-2.867, -9.872, 25.028], [-5.386, -8.432, 25.028], [-2.867, -4.117, 25.029], [-5.384, -2.681, 25.029], [-2.867, -6.992, 25.028], [-5.385, -5.555, 25.029], [-1.194, -1.245, 27.192], [-6.23, -9.874, 27.189], [-3.71, -8.429, 27.189], [-1.197, -4.118, 27.201], [-3.715, -2.685, 27.199], [-6.231, -6.987, 27.196], [-3.714, -5.551, 27.199]]}, "structure_relaxed_in_r2scan": {"lattice_angstrom": [[-5.035, 0.0, 0.0], [-2.518, -10.071, 0.0], [1.258, 1.519, 42.047]], "species": ["V", "V", "V", "V", "V", "V", "V", "C", "C", "C", "C", "C", "C", "C", "V", "V", "V", "V", "V", "V", "V", "C", "C", "C", "C", "C", "C", "C", "C", "C", "C", "C", "C", "C", "C", "C", "C", "C", "C", "C", "C", "C", "C", "C", "C", "C", "C", "C", "C", "C", "C", "C", "C", "C", "C", "C", "C", "C", "C", "C", "C", "C", "C", "C", "C", "C", "C", "C", "C", "C", "C", "C", "C", "C", "C", "C", "C", "C", "C", "C", "C", "C", "C", "C", "C", "C", "C", "C", "C", "C", "C", "C", "C", "C", "C", "C", "C", "C", "C", "C", "C", "C", "C", "C", "C", "C", "C", "C", "C", "C", "C", "C", "C", "C", "C", "C", "C", "C", "C", "C", "C", "C", "C", "C", "C", "C", "C", "C", "C", "C", "C", "C", "C", "C", "C", "C", "C", "C", "C", "C", "C", "C", "C", "C", "C", "C", "C", "C", "C", "C", "C", "C", "C", "C", "C", "C", "C", "C", "C", "C", "C", "C", "C", "C", "C", "C", "C", "C", "C", "C", "C", "C", "C", "C", "C", "C", "C", "C", "C", "C", "C", "V", "V", "V", "V", "V", "V", "V", "C", "C", "C", "C", "C", "C", "C", "V", "V", "V", "V", "V", "V", "V", "Al", "Al", "Al", "Al", "Al", "Al", "Al", "V", "V", "V", "V", "V", "V", "V", "C", "C", "C", "C", "C", "C", "C", "V", "V", "V", "V", "V", "V", "V", "Al", "Al", "Al", "Al", "Al", "Al", "Al", "V", "V", "V", "V", "V", "V", "V", "C", "C", "C", "C", "C", "C", "C", "V", "V", "V", "V", "V", "V", "V", "Al", "Al", "Al", "Al", "Al", "Al", "Al"], "cartesian_positions_angstrom": [[-6.635, -9.947, -12.769], [-1.609, -1.315, -12.769], [-4.118, -2.754, -12.764], [-4.124, -8.501, -12.765], [-6.634, -7.068, -12.74], [-1.606, -4.198, -12.755], [-4.117, -5.628, -12.735], [-3.264, -1.314, -11.707], [-5.784, -8.507, -11.687], [-3.302, -9.951, -11.646], [-0.784, -2.745, -11.642], [-3.266, -4.196, -11.666], [-3.279, -7.088, -11.626], [-5.786, -5.615, -11.627], [-4.958, -1.302, -10.573], [-2.443, -8.588, -10.551], [-4.962, -4.096, -10.534], [-2.456, -5.702, -10.488], [-4.988, -7.022, -10.477], [-5.03, -9.923, -10.457], [-2.509, -2.783, -10.46], [-1.283, -1.263, -8.915], [-3.783, -8.814, -8.911], [-1.258, -3.796, -8.906], [-3.768, -6.273, -8.889], [-3.77, -1.26, -8.874], [-6.292, -8.841, -8.873], [-6.29, -6.331, -8.883], [-3.775, -3.749, -8.873], [-3.799, -10.075, -8.041], [-1.268, -2.528, -8.05], [-3.782, -7.552, -8.049], [-6.289, -5.052, -8.045], [-3.771, -0.009, -8.018], [-6.281, -7.573, -8.029], [-3.766, -2.514, -8.015], [-3.774, -5.025, -8.038], [-2.509, -2.528, -7.114], [-5.029, -7.554, -7.113], [-5.042, -10.079, -7.104], [-2.515, -5.043, -7.127], [-2.525, -10.078, -7.119], [-5.034, -5.032, -7.116], [-2.518, -7.563, -7.126], [-5.04, -2.517, -7.117], [-2.514, -1.271, -6.229], [-5.033, -8.817, -6.23], [-2.518, -6.298, -6.242], [-2.514, -3.786, -6.235], [-5.043, -1.262, -6.234], [-5.031, -6.296, -6.234], [-5.04, -3.778, -6.232], [-2.521, -8.815, -6.238], [-3.777, -1.261, -5.342], [-6.296, -8.817, -5.34], [-3.772, -6.298, -5.34], [-1.261, -1.262, -5.336], [-3.775, -8.813, -5.34], [-1.262, -3.78, -5.337], [-6.295, -6.298, -5.345], [-3.775, -3.78, -5.344], [-6.295, -10.076, -4.451], [-3.777, -5.038, -4.452], [-6.294, -7.556, -4.452], [-3.776, -7.557, -4.449], [-3.777, -2.521, -4.453], [-1.258, -2.52, -4.449], [-1.259, -0.002, -4.451], [-6.294, -5.041, -4.452], [-5.036, -10.071, -3.561], [-5.036, -7.553, -3.561], [-5.036, -5.036, -3.561], [-2.518, -10.071, -3.561], [-2.518, -7.553, -3.561], [-2.518, -5.036, -3.561], [-2.518, -2.518, -3.561], [-5.036, -2.518, -3.561], [-5.036, -8.812, -2.67], [-5.036, -6.294, -2.67], [-5.036, -3.777, -2.67], [-2.518, -8.812, -2.67], [-2.518, -6.294, -2.67], [-2.518, -3.777, -2.67], [-2.518, -1.259, -2.67], [-5.036, -1.259, -2.67], [-1.259, -1.259, -1.78], [-3.777, -8.812, -1.78], [-3.777, -6.294, -1.78], [-3.777, -1.259, -1.78], [-6.294, -8.812, -1.78], [-6.294, -6.294, -1.78], [-1.259, -3.777, -1.78], [-3.777, -3.777, -1.78], [-3.777, -10.071, -0.89], [-3.777, -7.553, -0.89], [-3.777, -5.036, -0.89], [-3.777, 0.0, -0.89], [-6.294, -7.553, -0.89], [-6.294, -5.036, -0.89], [-1.259, -2.518, -0.89], [-3.777, -2.518, -0.89], [-5.036, -2.518, 0.0], [-2.518, -10.071, 0.0], [-2.518, -7.553, 0.0], [-2.518, -2.518, 0.0], [-5.036, -10.071, 0.0], [-5.036, -7.553, 0.0], [-5.036, -5.036, 0.0], [-2.518, -5.036, 0.0], [-5.036, -1.259, 0.89], [-2.518, -8.812, 0.89], [-2.518, -6.294, 0.89], [-2.518, -1.259, 0.89], [-5.036, -8.812, 0.89], [-5.036, -6.294, 0.89], [-5.036, -3.777, 0.89], [-2.518, -3.777, 0.89], [-3.777, -3.777, 1.78], [-3.777, -1.259, 1.78], [-6.294, -8.812, 1.78], [-1.259, -3.777, 1.78], [-1.259, -1.259, 1.78], [-3.777, -8.812, 1.78], [-3.777, -6.294, 1.78], [-6.294, -6.294, 1.78], [-3.777, -2.518, 2.67], [-6.294, -10.071, 2.67], [-6.294, -7.553, 2.67], [-1.259, -2.518, 2.67], [-3.777, -10.071, 2.67], [-3.777, -7.553, 2.67], [-3.777, -5.036, 2.67], [-1.259, -5.036, 2.67], [-2.518, -5.036, 3.561], [-2.518, -2.518, 3.561], [-5.036, -10.071, 3.561], [-5.036, -5.036, 3.561], [-5.036, -2.518, 3.561], [-2.518, -10.071, 3.561], [-2.518, -7.553, 3.561], [-5.036, -7.553, 3.561], [-5.033, -6.295, 4.452], [-2.518, -3.776, 4.449], [-2.515, -6.294, 4.452], [-5.032, -8.812, 4.448], [-2.518, -8.813, 4.45], [-5.036, -3.776, 4.451], [-2.517, -1.259, 4.446], [-5.037, -1.259, 4.45], [-1.263, -3.774, 5.346], [-6.291, -6.292, 5.348], [-3.779, -8.814, 5.347], [-3.773, -6.299, 5.347], [-1.265, -1.257, 5.343], [-6.29, -8.809, 5.338], [-3.774, -3.779, 5.34], [-3.773, -1.257, 5.336], [-1.262, -0.005, 6.231], [-1.264, -2.511, 6.228], [-3.774, -7.562, 6.233], [-6.294, -5.027, 6.231], [-6.286, -7.551, 6.227], [-3.771, -5.04, 6.224], [-6.292, -10.068, 6.218], [-3.775, -2.518, 6.216], [0.01, -0.006, 7.128], [-5.024, -5.02, 7.139], [-5.026, -2.511, 7.126], [-2.506, -7.566, 7.142], [-5.034, -7.541, 7.156], [-2.52, -5.045, 7.156], [-5.051, -10.068, 7.155], [-2.534, -2.519, 7.155], [-2.516, -8.839, 7.981], [-5.034, -3.748, 7.981], [-5.031, -6.262, 7.994], [-2.509, -6.322, 7.997], [-5.029, -1.26, 7.984], [-5.037, -8.801, 8.016], [-2.522, -3.784, 8.018], [-2.542, -1.259, 8.025], [-6.29, -9.835, 9.568], [-3.772, -2.699, 9.567], [-3.727, -5.603, 9.587], [-6.237, -6.921, 9.594], [-3.706, -8.522, 9.647], [-1.184, -4.026, 9.658], [-1.182, -1.24, 9.683], [-4.53, -7.006, 10.735], [-2.018, -5.532, 10.735], [-7.043, -8.424, 10.782], [-4.563, -9.873, 10.752], [-2.045, -2.667, 10.755], [-4.526, -4.112, 10.792], [-4.524, -1.232, 10.816], [-2.859, -6.989, 11.846], [-5.376, -5.551, 11.846], [-5.384, -8.42, 11.868], [-2.867, -4.117, 11.872], [-2.861, -9.864, 11.876], [-5.378, -2.671, 11.878], [-2.87, -1.231, 11.878], [-1.199, -1.232, 14.037], [-6.234, -9.859, 14.034], [-3.715, -8.423, 14.028], [-1.196, -4.115, 14.029], [-3.715, -2.676, 14.034], [-6.238, -6.98, 14.026], [-3.72, -5.558, 14.026], [-2.867, -1.233, 16.183], [-2.868, -9.864, 16.183], [-5.384, -8.424, 16.181], [-2.867, -4.112, 16.181], [-5.385, -2.672, 16.182], [-2.866, -6.988, 16.182], [-5.383, -5.548, 16.182], [-2.023, -2.673, 17.304], [-4.542, -1.233, 17.304], [-4.54, -9.865, 17.304], [-2.022, -5.55, 17.303], [-4.54, -4.111, 17.304], [-7.058, -8.427, 17.303], [-4.54, -6.988, 17.304], [-1.178, -1.235, 18.427], [-6.212, -9.866, 18.425], [-3.695, -8.428, 18.426], [-1.177, -4.112, 18.426], [-3.695, -2.673, 18.425], [-6.212, -6.99, 18.426], [-3.694, -5.55, 18.426], [-2.85, -1.234, 20.579], [-2.85, -9.866, 20.578], [-5.367, -8.428, 20.579], [-2.849, -4.111, 20.578], [-5.367, -2.673, 20.578], [-2.849, -6.989, 20.578], [-5.367, -5.55, 20.579], [-1.177, -1.234, 22.732], [-6.214, -9.867, 22.73], [-3.695, -8.428, 22.732], [-1.176, -4.112, 22.731], [-3.695, -2.674, 22.732], [-6.213, -6.989, 22.731], [-3.694, -5.551, 22.732], [-2.022, -2.672, 23.853], [-4.541, -1.235, 23.853], [-4.542, -9.866, 23.853], [-2.022, -5.549, 23.853], [-4.539, -4.112, 23.854], [-7.058, -8.427, 23.853], [-4.54, -6.988, 23.854], [-2.868, -1.234, 24.974], [-2.867, -9.866, 24.974], [-5.386, -8.425, 24.974], [-2.866, -4.11, 24.976], [-5.384, -2.674, 24.976], [-2.866, -6.986, 24.976], [-5.384, -5.548, 24.975], [-1.198, -1.241, 27.124], [-6.235, -9.866, 27.12], [-3.715, -8.423, 27.122], [-1.202, -4.117, 27.132], [-3.716, -2.676, 27.129], [-6.232, -6.984, 27.127], [-3.72, -5.54, 27.13]]}}, {"contact_face": "(0001)", "contact_strains_percent": [4.7, 0.8], "area_angstrom2": 38.0, "formula": "C123Al10V30", "electron_barrier_eV": 4.18, "hole_barrier_eV": 1.12, "interface_energy_J_per_m2": 2.69, "k_mesh": [6, 4, 1], "largest_force_eV_per_angstrom": 0.298, "relaxation_settled": true, "thickest_mixed_layer_angstrom": 0.0, "contact_atoms": 55, "contact_atoms_over_3.6_angstrom_from_the_semiconductors": 35, "structure_from_the_learned_potential": {"lattice_angstrom": [[-5.035, 0.0, 0.0], [-2.518, -7.553, 0.0], [3.552, 3.643, 33.508]], "species": ["V", "V", "V", "V", "V", "C", "C", "C", "C", "C", "V", "V", "V", "V", "V", "C", "C", "C", "C", "C", "C", "C", "C", "C", "C", "C", "C", "C", "C", "C", "C", "C", "C", "C", "C", "C", "C", "C", "C", "C", "C", "C", "C", "C", "C", "C", "C", "C", "C", "C", "C", "C", "C", "C", "C", "C", "C", "C", "C", "C", "C", "C", "C", "C", "C", "C", "C", "C", "C", "C", "C", "C", "C", "C", "C", "C", "C", "C", "C", "C", "C", "C", "C", "C", "C", "C", "C", "C", "C", "C", "C", "C", "C", "C", "C", "C", "C", "C", "C", "C", "C", "C", "C", "C", "C", "C", "C", "C", "C", "C", "C", "C", "C", "C", "C", "C", "C", "C", "C", "C", "C", "C", "C", "V", "V", "V", "V", "V", "C", "C", "C", "C", "C", "V", "V", "V", "V", "V", "Al", "Al", "Al", "Al", "Al", "V", "V", "V", "V", "V", "C", "C", "C", "C", "C", "V", "V", "V", "V", "V", "Al", "Al", "Al", "Al", "Al"], "cartesian_positions_angstrom": [[-4.742, -3.758, -10.928], [-2.171, -5.27, -10.926], [-2.173, -2.249, -10.924], [-4.719, -0.728, -10.91], [-4.723, -6.791, -10.909], [-5.567, -5.274, -9.873], [-5.568, -2.239, -9.866], [-2.995, -3.759, -9.852], [-3.038, -0.752, -9.83], [-3.031, -6.765, -9.828], [-3.866, -5.207, -8.811], [-3.867, -2.314, -8.805], [-1.348, -0.67, -8.688], [-6.38, -6.837, -8.671], [-1.309, -3.755, -8.597], [-2.62, -2.509, -7.139], [-2.626, -5.045, -7.138], [-0.004, -0.028, -7.11], [-5.036, -7.535, -7.104], [-4.913, -5.013, -7.09], [-4.925, -2.538, -7.093], [-2.529, -3.774, -6.273], [-2.523, -1.258, -6.262], [-2.518, -6.304, -6.266], [-5.025, -1.267, -6.248], [-5.036, -6.287, -6.251], [-5.01, -3.774, -6.239], [-1.255, -3.775, -5.349], [-1.258, -1.264, -5.349], [-6.298, -6.289, -5.347], [-3.77, -1.257, -5.334], [-3.772, -6.296, -5.323], [-3.766, -3.775, -5.309], [-1.263, -2.521, -4.456], [-1.257, -0.007, -4.448], [-6.3, -5.044, -4.455], [-6.292, -7.551, -4.461], [-3.773, -5.026, -4.441], [-3.774, -2.513, -4.444], [-5.036, -5.036, -3.561], [-5.036, -2.518, -3.561], [-2.518, -5.036, -3.561], [-2.518, -2.518, -3.561], [-2.518, 0.0, -3.561], [0.0, 0.0, -3.561], [-5.036, -3.777, -2.67], [-5.036, -1.259, -2.67], [-2.518, -3.777, -2.67], [-2.518, -1.259, -2.67], [-5.036, -6.294, -2.67], [-2.518, -6.294, -2.67], [-3.777, -6.294, -1.78], [-3.777, -3.777, -1.78], [-6.294, -6.294, -1.78], [-6.294, -3.777, -1.78], [-1.259, -1.259, -1.78], [-3.777, -1.259, -1.78], [-3.777, -5.036, -0.89], [-3.777, -2.518, -0.89], [-6.294, -5.036, -0.89], [-1.259, -2.518, -0.89], [-1.259, 0.0, -0.89], [-3.777, 0.0, -0.89], [-2.518, -7.553, 0.0], [-2.518, -5.036, 0.0], [-5.036, -7.553, 0.0], [-5.036, -5.036, 0.0], [-5.036, -2.518, 0.0], [-2.518, -2.518, 0.0], [-2.518, -6.294, 0.89], [-2.518, -3.777, 0.89], [-5.036, -6.294, 0.89], [-5.036, -3.777, 0.89], [-5.036, -1.259, 0.89], [-2.518, -1.259, 0.89], [-3.777, -1.259, 1.78], [-6.294, -6.294, 1.78], [-1.259, -1.259, 1.78], [-3.777, -6.294, 1.78], [-3.777, -3.777, 1.78], [-1.259, -3.777, 1.78], [-6.294, -7.553, 2.67], [-6.294, -5.036, 2.67], [-3.777, -7.553, 2.67], [-3.777, -5.036, 2.67], [-3.777, -2.518, 2.67], [-1.259, -2.518, 2.67], [-2.518, -2.518, 3.561], [-5.036, -7.553, 3.561], [-5.036, -2.518, 3.561], [-2.518, -7.553, 3.561], [-2.518, -5.036, 3.561], [-5.036, -5.036, 3.561], [-2.519, -3.774, 4.442], [-5.025, -6.295, 4.45], [-2.515, -6.295, 4.445], [-5.033, -3.778, 4.447], [-2.519, -1.259, 4.455], [-5.044, -1.258, 4.448], [-6.293, -6.293, 5.324], [-3.793, -1.262, 5.334], [-1.26, -3.766, 5.332], [-3.775, -3.782, 5.337], [-3.761, -6.3, 5.351], [-1.254, -1.253, 5.345], [-6.3, -7.546, 6.196], [-6.29, -5.034, 6.198], [-3.78, -2.527, 6.221], [-1.254, -2.502, 6.226], [-3.771, -7.555, 6.242], [-3.77, -5.043, 6.232], [-5.042, -5.044, 7.122], [-2.537, 0.004, 7.121], [-2.516, -2.502, 7.136], [-5.032, -2.536, 7.149], [-7.539, -7.55, 7.154], [-2.499, -5.025, 7.15], [-5.155, -6.305, 7.97], [-2.618, -1.229, 7.972], [-5.086, -3.815, 7.981], [-2.477, -3.746, 7.999], [-4.94, -1.273, 8.007], [-2.41, -6.29, 8.021], [-1.183, -0.117, 9.49], [-3.676, -4.597, 9.528], [-1.147, -3.205, 9.598], [-3.667, -1.541, 9.67], [-6.187, -6.192, 9.696], [-1.996, -4.655, 10.711], [-4.493, -3.117, 10.711], [-4.537, -0.106, 10.73], [-1.968, -1.63, 10.739], [-4.489, -6.149, 10.76], [-2.823, -3.14, 11.789], [-5.325, -4.633, 11.793], [-5.359, -1.619, 11.802], [-2.797, -0.114, 11.806], [-2.847, -6.151, 11.808], [-1.128, -0.112, 13.953], [-6.168, -6.15, 13.949], [-3.649, -4.638, 13.95], [-1.133, -3.134, 13.949], [-3.65, -1.627, 13.949], [-2.827, -0.112, 16.104], [-2.825, -6.154, 16.104], [-5.344, -4.644, 16.104], [-2.826, -3.132, 16.104], [-5.343, -1.623, 16.104], [-1.993, -1.62, 17.194], [-4.51, -0.11, 17.193], [-4.51, -6.153, 17.193], [-1.993, -4.641, 17.193], [-4.51, -3.132, 17.193], [-1.157, -0.11, 18.281], [-6.195, -6.152, 18.281], [-3.676, -4.643, 18.281], [-1.158, -3.131, 18.281], [-3.677, -1.622, 18.282], [-2.853, -0.111, 20.43], [-2.85, -6.149, 20.435], [-5.368, -4.64, 20.434], [-2.85, -3.137, 20.434], [-5.368, -1.628, 20.435]]}, "structure_relaxed_in_r2scan": {"lattice_angstrom": [[-5.035, 0.0, 0.0], [-2.518, -7.553, 0.0], [3.55, 3.597, 33.448]], "species": ["V", "V", "V", "V", "V", "C", "C", "C", "C", "C", "V", "V", "V", "V", "V", "C", "C", "C", "C", "C", "C", "C", "C", "C", "C", "C", "C", "C", "C", "C", "C", "C", "C", "C", "C", "C", "C", "C", "C", "C", "C", "C", "C", "C", "C", "C", "C", "C", "C", "C", "C", "C", "C", "C", "C", "C", "C", "C", "C", "C", "C", "C", "C", "C", "C", "C", "C", "C", "C", "C", "C", "C", "C", "C", "C", "C", "C", "C", "C", "C", "C", "C", "C", "C", "C", "C", "C", "C", "C", "C", "C", "C", "C", "C", "C", "C", "C", "C", "C", "C", "C", "C", "C", "C", "C", "C", "C", "C", "C", "C", "C", "C", "C", "C", "C", "C", "C", "C", "C", "C", "C", "C", "C", "V", "V", "V", "V", "V", "C", "C", "C", "C", "C", "V", "V", "V", "V", "V", "Al", "Al", "Al", "Al", "Al", "V", "V", "V", "V", "V", "C", "C", "C", "C", "C", "V", "V", "V", "V", "V", "Al", "Al", "Al", "Al", "Al"], "cartesian_positions_angstrom": [[-4.727, -3.732, -10.937], [-2.196, -5.251, -10.943], [-2.196, -2.218, -10.933], [-4.728, -0.707, -10.9], [-4.732, -6.762, -10.902], [-5.566, -5.242, -9.9], [-5.571, -2.222, -9.884], [-3.004, -3.74, -9.852], [-3.052, -0.74, -9.82], [-3.04, -6.731, -9.824], [-3.861, -5.179, -8.787], [-3.864, -2.311, -8.779], [-1.33, -0.646, -8.714], [-6.353, -6.791, -8.7], [-1.287, -3.742, -8.677], [-2.492, -2.517, -7.136], [-2.49, -5.036, -7.139], [0.001, -0.02, -7.112], [-5.037, -7.532, -7.108], [-5.045, -5.016, -7.097], [-5.043, -2.54, -7.096], [-2.5, -3.777, -6.268], [-2.513, -1.253, -6.269], [-2.511, -6.301, -6.271], [-5.042, -1.266, -6.258], [-5.043, -6.287, -6.256], [-5.044, -3.777, -6.235], [-1.26, -3.781, -5.327], [-1.259, -1.255, -5.336], [-6.296, -6.303, -5.342], [-3.774, -1.267, -5.35], [-3.774, -6.28, -5.343], [-3.769, -3.775, -5.338], [-1.262, -2.523, -4.451], [-1.259, 0.004, -4.455], [-6.298, -5.044, -4.452], [-6.295, -7.557, -4.462], [-3.772, -5.03, -4.449], [-3.773, -2.511, -4.458], [-5.036, -5.036, -3.561], [-5.036, -2.518, -3.561], [-2.518, -5.036, -3.561], [-2.518, -2.518, -3.561], [-2.518, 0.0, -3.561], [0.0, 0.0, -3.561], [-5.036, -3.777, -2.67], [-5.036, -1.259, -2.67], [-2.518, -3.777, -2.67], [-2.518, -1.259, -2.67], [-5.036, -6.294, -2.67], [-2.518, -6.294, -2.67], [-3.777, -6.294, -1.78], [-3.777, -3.777, -1.78], [-6.294, -6.294, -1.78], [-6.294, -3.777, -1.78], [-1.259, -1.259, -1.78], [-3.777, -1.259, -1.78], [-3.777, -5.036, -0.89], [-3.777, -2.518, -0.89], [-6.294, -5.036, -0.89], [-1.259, -2.518, -0.89], [-1.259, 0.0, -0.89], [-3.777, 0.0, -0.89], [-2.518, -7.553, 0.0], [-2.518, -5.036, 0.0], [-5.036, -7.553, 0.0], [-5.036, -5.036, 0.0], [-5.036, -2.518, 0.0], [-2.518, -2.518, 0.0], [-2.518, -6.294, 0.89], [-2.518, -3.777, 0.89], [-5.036, -6.294, 0.89], [-5.036, -3.777, 0.89], [-5.036, -1.259, 0.89], [-2.518, -1.259, 0.89], [-3.777, -1.259, 1.78], [-6.294, -6.294, 1.78], [-1.259, -1.259, 1.78], [-3.777, -6.294, 1.78], [-3.777, -3.777, 1.78], [-1.259, -3.777, 1.78], [-6.294, -7.553, 2.67], [-6.294, -5.036, 2.67], [-3.777, -7.553, 2.67], [-3.777, -5.036, 2.67], [-3.777, -2.518, 2.67], [-1.259, -2.518, 2.67], [-2.518, -2.518, 3.561], [-5.036, -7.553, 3.561], [-5.036, -2.518, 3.561], [-2.518, -7.553, 3.561], [-2.518, -5.036, 3.561], [-5.036, -5.036, 3.561], [-2.514, -3.776, 4.452], [-5.037, -6.296, 4.448], [-2.518, -6.294, 4.447], [-5.04, -3.775, 4.452], [-2.518, -1.259, 4.453], [-5.032, -1.258, 4.449], [-6.298, -6.296, 5.342], [-3.779, -1.26, 5.348], [-1.26, -3.776, 5.351], [-3.776, -3.778, 5.341], [-3.775, -6.293, 5.334], [-1.253, -1.257, 5.337], [-6.299, -7.55, 6.227], [-6.297, -5.046, 6.228], [-3.774, -2.514, 6.23], [-1.259, -2.519, 6.228], [-3.772, -7.552, 6.215], [-3.774, -5.034, 6.219], [-5.026, -5.044, 7.13], [-2.506, 0.0, 7.122], [-2.512, -2.512, 7.149], [-5.036, -2.524, 7.154], [-7.566, -7.551, 7.152], [-2.526, -5.029, 7.151], [-5.023, -6.306, 7.981], [-2.508, -1.233, 7.98], [-5.032, -3.806, 7.984], [-2.521, -3.764, 8.003], [-5.052, -1.26, 8.013], [-2.548, -6.291, 8.025], [-1.227, -0.133, 9.56], [-3.729, -4.673, 9.574], [-1.172, -3.255, 9.614], [-3.684, -1.556, 9.647], [-6.209, -6.224, 9.679], [-2.006, -4.7, 10.711], [-4.49, -3.142, 10.709], [-4.542, -0.132, 10.73], [-1.975, -1.664, 10.746], [-4.505, -6.192, 10.797], [-2.827, -3.168, 11.785], [-5.336, -4.669, 11.794], [-5.352, -1.66, 11.806], [-2.823, -0.152, 11.816], [-2.837, -6.184, 11.832], [-1.126, -0.151, 13.949], [-6.15, -6.179, 13.947], [-3.649, -4.658, 13.946], [-1.13, -3.169, 13.943], [-3.641, -1.661, 13.946], [-2.833, -0.142, 16.079], [-2.832, -6.185, 16.078], [-5.35, -4.674, 16.079], [-2.831, -3.161, 16.081], [-5.35, -1.654, 16.08], [-2.0, -1.649, 17.167], [-4.518, -0.14, 17.166], [-4.518, -6.184, 17.165], [-2.001, -4.673, 17.165], [-4.517, -3.162, 17.166], [-1.167, -0.139, 18.254], [-6.203, -6.18, 18.253], [-3.686, -4.672, 18.25], [-1.168, -3.16, 18.252], [-3.686, -1.65, 18.254], [-2.875, -0.136, 20.383], [-2.881, -6.17, 20.386], [-5.386, -4.659, 20.389], [-2.868, -3.175, 20.387], [-5.401, -1.66, 20.386]]}}], "notes_on_the_results": {"notes": ["the search could add or remove atoms at the chemical potentials given, as if from a reservoir, and the interface energy includes what that gained; had the two crystals been their only source, with pure elements left over, the same cells would give 4.02 J/m², or less if those elements reacted in turn"]}, "run_times": ["structure search with the learned potential PET-MAD, 3 runs (163 to 265 atoms): 705 to 1,630 s each on 16 vCPUs (AMD EPYC, Intel Xeon).", "r²SCAN relaxation in our DFT code, 2 runs (163 to 265 atoms): 404 to 1,107 s each on 16 vCPUs (AMD EPYC, Intel Xeon).", "r²SCAN single point in our DFT code (265 atoms): 2,513 s on 16 vCPUs (AMD EPYC).", "r²SCAN single point in our DFT code (163 atoms): 92 s on 16 vCPUs (AMD EPYC)."]}